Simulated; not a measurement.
{"formula": "Y3Cu4Zn2", "space_group": "C2/m", "property": "orbital make-up of the electronic states", "method": {"name": "r²SCAN, with Löwdin's projections of the states", "program": "our DFT code", "known_error": "In our tests on 61 crystals, our DFT code and VASP agreed within 0.05 eV on a centre and 1 point on a share nine times in ten, but another choice of orbitals often changes a share by 10 to 60% of itself, and typically moves a centre by 0.1 eV, or by 0.3 for an early metal's d and 0.7 for a metal's p."}, "notes": ["Our DFT code projects the states on free atoms' orbitals, made orthogonal by Löwdin's method, and our own script averages over energy, so counts and shares are approximate.", "A shell's centre is the mean energy of the middle 80% of its filled states, over all its element's atoms, and its marks are the means around their 10% and 90% points. Its count includes its share of the bonds, so a formally empty shell has one too.", "In our tests against measurement (in arXiv:1505.05245 and arXiv:2007.11150), r²SCAN put the d states of Zn and Cd 1.6 to 3.2 eV too high.", "Energies are from the Fermi level, and states are counted down to −12 eV, or −17 for Y 4d and Zn 3d. A shell may have gaps between its marks, so its centre is a mean and needn't be a level. Weight in a distant band can pull a mark far out, and the centre too.", "Densities of states are of both spins, and are converged to about 5%, except beside narrow peaks and in dips. Those at the Fermi level are averaged over about 0.1 eV, so beside a steep edge they take in its tail.", "The d shell of Y is wide enough to take in part of the neighbours' states, so its weight in the filled states and at the Fermi level can be too high."], "caution": "Some of these results are doubtful; see the notes after them.", "values": {"filled_shells": {"Y 4d": {"electrons_per_atom": 2.3, "centre_eV": -2.18, "lower_mark_eV": -5.0, "upper_mark_eV": -0.2}, "Cu 3d": {"electrons_per_atom": 9.7, "centre_eV": -3.21, "lower_mark_eV": -3.9, "upper_mark_eV": -2.6}, "Zn 3d": {"electrons_per_atom": 9.9, "centre_eV": -7.4, "lower_mark_eV": -7.5, "upper_mark_eV": -7.3}}, "states_at_the_fermi_level_per_eV_per_atom": 0.75, "mean_states_per_eV_per_atom_in_ranges_from_the_fermi_level": {"−1.5 to 0 eV": 0.48, "−0.3 to 0 eV": 0.63, "0 to 0.3 eV": 0.79, "0 to 1.5 eV": 0.67}, "shares_at_the_fermi_level_percent": {"Y 4d": 50, "Cu 3d": 5, "the rest": 44}, "states_at_the_fermi_level_per_eV_per_atom_of_its_element": {"Y 4d": 1.12, "Cu 3d": 0.092, "Zn 3d": 0.01}}, "structure": {"cell": {"a": 10.395, "b": 4.255, "c": 8.167, "beta": 110.46}, "sites": [["Y", "2a", 0, 0, 0], ["Y", "4i", 0.3419, 0, 0.3241], ["Cu", "4i", 0.066, 0, 0.3993], ["Cu", "4i", 0.2765, 0, 0.9432], ["Zn", "4i", 0.3751, 0, 0.7093]], "relaxed_in": "r²SCAN", "starting_structure": "a calculated one from the Alexandria database"}, "ground_state": {"method": "r²SCAN", "program": "our DFT code", "energy_above_hull_meV_per_atom": 22, "magnetic_order": "none"}, "notes_on_the_results": {"notes": ["Within 1.5 eV of the Fermi level the density of states, per eV and atom and averaged over about 0.1 eV, is highest (0.84) at +0.30 eV. Within 1.5 eV of the Fermi level it is lowest (0.29) at −1.20 eV.", "The rest of the states lies in shells that aren't named, such as most elements' outer s, or in no orbital, as between the atoms. At the Fermi level it is so large that the named shells are a poor description. Most metals' empty p shells aren't projected on, so their neighbours' counts and shares take in part of that weight."]}, "run_times": {"this_property": ["Our DFT code, r²SCAN single point with density of states (9 atoms, 405 k-points, 2,601-point k-mesh for the density of states): 43 s on 16 vCPUs (AMD EPYC)."]}}